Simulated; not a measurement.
{"formula": "CuMnCr4S8", "space_group": "F-43m", "property": "optical response and colour of a metal", "method": {"name": "r²SCAN", "program": "dft", "known_error": "In our tests on 21 metals, its reflectance near 633 nm missed the measured one by 4 percentage points in the median, but by 19 to 28 in copper, TiN and AuAl₂, and in an earlier test by 38 in VN."}, "notes": ["The spectrum is that of independent particles, without local fields or spin–orbit coupling. The free electrons' damping isn't calculated, but taken as 0.1 eV. The transitions between bands are smeared by 0.1 eV, and their lifetimes, which would smooth peaks and dips, are left out.", "A reflectance is a flat surface's at normal incidence, and the colour is that of its mirror reflection in daylight. They and ε are means over polarisations. The film is free-standing and has that mean ε, and the sunlight is AM1.5G. The sphere is far smaller than the wavelength, and a value for a range is a mean over photon energy.", "These are the figures of the magnetic order that is given, and can change much with that order. The plasma energy and colour can be far off if the moments are false.", "The lowest plasmon is taken as the first energy at which ε₁ rises through zero with an ε₂ under 2, or under 5 if that zero is sharp. The strongest peak of energy loss can lie far higher. Over 8 eV ε₁ often grazes zero, so the plasmon can be many eV wide, and another zero could have counted. Its energy hasn't been tested against measurement.", "The remaining notes are on the crystal's structure and ground state.", "Without a U, r²SCAN can turn an insulating sulfide or selenide with moments into a metal, as r²SCAN did GaV₄S₈ in our tests, though most such metals had no gap in HSE06 either.", "r²SCAN can give a metal moments that are too large, or that the real one lacks, and can choose the wrong order."], "caution": "The crystal's structure or ground state is in some doubt; see the notes after the results.", "structure": {"cell": {"a": 9.978}, "sites": [["Cu", "4a", 0, 0, 0], ["Mn", "4c", 0.25, 0.25, 0.25], ["Cr", "16e", 0.6271, 0.6271, 0.6271], ["S", "16e", 0.3854, 0.3854, 0.3854], ["S", "16e", 0.8673, 0.8673, 0.8673]], "relaxed_in": "r²SCAN", "starting_structure": "a calculated one, made by putting other elements into a structure from the Materials Project or the Crystallography Open Database and relaxing it with the learned potential PET-OMat"}, "values": {"unscreened_plasma_energy_of_free_electrons_eV": 1.54, "lowest_plasmon_eV": 20.81, "interband_onset_eV": null, "reflectance_percent": {"450 nm": 34, "550 nm": 33, "633 nm": 33, "650 nm": 33}, "permittivity_at_633_nm": {"ε1": 11, "ε2": 6.0}, "interband_ε2": {"0.5 eV": 14, "0.75 eV": 3.0, "1 eV": 1.7, "1.25 eV": 1.8, "1.5 eV": 2.6, "2 eV": 6.3, "3 eV": 8.9, "5 eV": 6.6}, "colour_CIELAB": {"L*": 64, "a*": 2, "b*": -1, "C*": 2}, "sunlight_absorbed_by_an_opaque_piece_percent": 70, "daylight_through_a_10_nm_film_percent": 46, "absorption_of_a_small_sphere_in_water_um2_per_um3": {"400 to 700 nm": 9.0, "700 to 1350 nm": 2.2}, "mean_interband_ε2_from_800_to_2500_nm": 3.2}, "ground_state": {"method": "r²SCAN", "program": "dft", "energy_above_hull_meV_per_atom": 5, "magnetic_order": "ferromagnetic"}, "notes_on_the_results": {"notes": ["The mean ε₁ first rises through zero at 0.70 eV, but with an ε₂ of 4.2 that is too damped to count as a plasmon. With such a loss a zero counts only if its width is under a fifth of its energy, and this one's width is 0.22 eV, which depends on the assumed damping. The lowest zero that is sharp, or has little loss, is the plasmon at 20.81 eV.", "Up to 8 eV, the mean ε₂ of the transitions between bands has a local peak of 9.4 at 3.5 eV. It is already over 1 at 0.3 eV, the lowest energy that is looked at, so no onset is given. A clear window, in which it stays under 1 just above the plasmon, is looked for only where the plasmon lies under 5 eV.", "Between 0.5 and 5 eV, a small sphere of it in water absorbs with its most prominent peak at 0.66 eV, where its cross-section for each volume is 12 μm² per μm³ and ε is −1.7 + 5.2i. By 5 eV that cross-section has risen further, to 47. The sphere's plasmon needs ε₁ near −3.5 and a small ε₂.", "The remaining notes are on the crystal's structure and ground state.", "The Mn ions lie on a symmetry axis and, by a rough count from the net moment, may have their d level partly filled, and no run started from a Jahn–Teller distortion that alternates from ion to ion. So r²SCAN could have missed a gap that needs such a distortion, or an order of the orbitals or charges.", "The ground state's Fermi level lies about 0.3 eV below a gap of about 0.9 eV, with 1 hole between them for every 14 atoms."]}, "run_times": {"this_property": ["r²SCAN single point with independent-particle optics (14 atoms, 8×8×8 k-mesh, 98 empty bands, spin-polarised): 6.7 min on 16 vCPUs (AMD EPYC)."]}}